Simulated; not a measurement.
{"formula": "BaTi2As2", "space_group": "I4/mmm", "property": "Bader charges", "method": {"name": "r²SCAN, with Bader's analysis of the density", "program": "our DFT code", "known_error": "In our tests on over 100 crystals, our DFT code's and VASP's mean charges of an element differed by 0.01 e in the median, and by about 0.3 e at most, in perchlorates, where our DFT code's match a calculation with all the electrons."}, "notes": ["A Bader charge is not an oxidation state: in a salt it's usually smaller, and in an alloy it also counts how the atoms share the space.", "Our own script averages the atoms' charges, and gives any maximum of the density on a bond between two like atoms of a non-metal or metalloid to those atoms.", "Electrons between the atoms, as in an electride, count as an atom's unless the density has a maximum there."], "caution": "The crystal's structure or ground state is in some doubt; see the notes after the results.", "values": {"mean_charges_e": {"Ba": 1.32, "Ti": 1.15, "As": -1.81}, "mean_basin_volumes_Å3": {"Ba": 27.6, "Ti": 13.0, "As": 32.3}}, "structure": {"cell": {"a": 4.146, "c": 13.749}, "sites": [["Ba", "2a", 0, 0, 0], ["Ti", "4d", 0, 0.5, 0.25], ["As", "4e", 0, 0, 0.3611]], "relaxed_in": "r²SCAN", "starting_structure": "a calculated one from the Alexandria database"}, "ground_state": {"method": "r²SCAN", "program": "our DFT code", "energy_above_hull_meV_per_atom": 80, "magnetic_order": "antiferromagnetic", "kind_of_order_is_decided_in_this_method": false}, "notes_on_the_results": {"notes": ["The remaining notes are on the crystal's structure and ground state.", "The magnetic order is undecided, since the lowest states are too close to rank with confidence. Only some starts reach its moments, and DFT often gives such a metal moments that the real one lacks, so this one's may not be real."]}, "run_times": {"this_property": ["Our DFT code, r²SCAN single point with Bader charges (10 atoms, 400 k-points, spin-polarised): 74 s on 16 vCPUs (AMD EPYC)."]}}